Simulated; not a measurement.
{"formula": "Fr2LiGdAt6", "space_group": "Fm-3m", "property": "Mössbauer parameters", "of": {"nucleus": "155Gd"}, "method": {"name": "r²SCAN+rVV10", "program": "dft", "known_error": "In our tests its isomer shifts missed 17 measured ones by 0.02 mm/s on average, of a range of 0.7."}, "notes": ["The parameters are for atoms at rest. Velocities are for the γ ray of 86.5 keV.", "The isomer shift is against a source in SmPd₃, from the density at the nucleus by a straight line that is fitted to the measured shifts of 17 sites. Thirteen of those sites are in closely related silicides, and none is in an oxide.", "The values leave out spin–orbit coupling.", "The remaining notes are on the crystal's structure and ground state.", "Nearly all the compounds of At and Fr from which the hull is built are copies of like elements' compounds, so a missing competing phase is likelier than usual.", "Spin–orbit coupling, left out unless a result names it, is strong in At. In our r²SCAN tests it raised four astatides' formation energies by 0.2 eV per At atom, lowered KAtF₄'s by as much, and narrowed the astatides' gaps by up to 0.9 eV.", "The gap in r²SCAN+rVV10 is typically 20 to 30% too narrow, by our tests.", "With spin–orbit coupling a gap in r²SCAN+rVV10 is usually too narrow, so it needn't be nearer the real one than the gap without.", "r²SCAN+rVV10 can choose the wrong magnetic order, or give one to a crystal that really has none."], "caution": "The crystal's structure or ground state is in some doubt; see the notes after the results.", "values": {"sites": {"Gd": {"isomer_shift_mm_per_s": 0.54, "quadrupole_coupling_mm_per_s": 0}}}, "structure": {"cell": {"a": 12.26}, "sites": [["Fr", "8c", 0.25, 0.25, 0.25], ["Li", "4a", 0, 0, 0], ["Gd", "4b", 0.5, 0.5, 0.5], ["At", "24e", 0.2462, 0, 0]], "relaxed_in": "r²SCAN+rVV10", "starting_structure": "a guess, made by putting other elements into another crystal's structure, with its cell estimated from like compounds, by learned potentials and a fit to DFT's volumes"}, "ground_state": {"method": "r²SCAN+rVV10", "program": "dft", "energy_above_hull_meV_per_atom": 5, "magnetic_order": "antiferromagnetic", "kind_of_order_is_decided_in_this_method": false}, "notes_on_the_results": {"notes": ["No hyperfine field is given, since in our tests at Eu and Gd its contact part was 3 to 8 times the whole measured field.", "The remaining notes are on the crystal's structure and ground state.", "The magnetic order is undecided, since the lowest states are too close to rank with confidence. The spins lie 8.7 Å or more apart and hardly couple, so they would be paramagnetic at all but the lowest temperatures.", "The ground state's band edges weren't searched for again with spin–orbit coupling, so its gap with that may be too wide."]}, "run_times": {"this_property": ["r²SCAN+rVV10 single point with electric field gradients (20 atoms, 64 k-points, spin-polarised): 94 s on 16 vCPUs (AMD EPYC)."]}}